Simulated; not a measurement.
{"formula": "CdZn3Se4", "space_group": "P-4m2", "property": "point defect", "of": {"defect": "Li on Cd's site"}, "method": {"name": "HSE06 supercell at one k-point, with the atoms held where r²SCAN+rVV10 left them after a search in PBEsol, and corrected for its size", "program": "VASP 6.6.1, with our DFT code for the band gap and the permittivities, and pydefect 0.10.1 for the correction", "known_error": "Only two deep acceptors' levels were checked, which were 0.06 and 0.13 eV deeper than measured."}, "notes": ["Charges from +1 to −1 were calculated, in a supercell of 64 atoms whose images lie 11.5 Å apart. There, at one mean-value k-point, away from Γ, VASP relaxed seven defect structures with PBEsol, and then, with r²SCAN+rVV10, the best at each charge that the defect held. A relaxation stops, often at its first step in the second functional, once it is predicted to gain under 4 meV more in the first or 8 meV in the second, and that gain is counted. One that runs out of steps may have up to 50 meV left. The size correction (after Kumagai and Oba) uses a static permittivity of 9.5 to 9.6 by axis.", "Only the nearest neighbours are listed, so longer bonds may be left out.", "A shallow level's depth isn't the hybrid's own, since the model takes its mass and permittivity from the study in r²SCAN.", "The remaining notes are on the crystal's structure and ground state.", "The gap in r²SCAN+rVV10 is typically 20 to 30% too narrow, by our tests."], "caution": "Some of these results are doubtful; see the notes after them.", "structure": {"cell": {"a": 4.051, "c": 11.604}, "sites": [["Cd", "1a", 0, 0, 0], ["Zn", "1d", 0, 0, 0.5], ["Zn", "2f", 0.5, 0.5, 0.2616], ["Se", "2g", 0, 0.5, 0.1432], ["Se", "2g", 0, 0.5, 0.6192]], "relaxed_in": "r²SCAN+rVV10", "starting_structure": "a calculated one from the Alexandria database"}, "values": {"host_band_gap_eV": 2.11, "stable_charges": [0, -1], "transition_levels": [{"charges": "0/-1", "above_valence_band_eV": 0.1, "below_conduction_band_eV": 2.01, "kind": "shallow acceptor"}]}, "ground_state": {"method": "r²SCAN+rVV10", "program": "our DFT code", "energy_above_hull_meV_per_atom": 10, "magnetic_order": "none"}, "notes_on_the_results": {"notes": ["VASP then ran HSE06 on three of the defect's structures and on the perfect cell, with the atoms held. Those are the states that were stable in r²SCAN or might become so, and the hybrid hasn't tested any other charge. The valence-band top is the perfect cell's highest level, moved by r²SCAN's step from its k-point to the true top, and the gap of 2.1 eV is HSE06's by our DFT code.", "As the Fermi level rises through the gap, the defect's charge goes from 0 to −1. (0/−1) is shallow: no deeper state of its hole was found, and a hydrogen-like model with a calculated band mass of 0.65 free-electron masses binds it by roughly 0.096 eV. No positive state was found to be stable in the gap (though the crossing (+1/−1) lies only 0.04 eV inside the valence band).", "Counting from the valence-band top, the study from r²SCAN+rVV10's energies, in the same gap, has (0/−1) shallow, about 0.096 eV from the valence-band top by a hydrogen-like model.", "At a charge of −1, it has 4 Se at 2.50 Å, where Cd had 4 Se at 2.62 Å.", "In HSE06 some of the charge is in a band at a charge of 0, so that state is left out.", "These further numbers aren't settled. A state at a charge of 0 isn't counted, since some of the charge is in a band. If it is counted, then by HSE06's own states, at +1, 0 and −1, (0/−1) lies 0.14 eV above the valence-band top. The energy of so spread a hole depends on the cell. At its one k-point, the perfect crystal's highest filled level lies 0.13 eV below the valence-band top, and the hole gains up to 0.09 eV by exchange with itself."]}, "run_times": {"this_property": ["Our DFT code, r²SCAN single point, 2 runs (8 atoms): 9 s (50 k-points) and 14 s (196 k-points) on 4 vCPUs (AMD EPYC).", "Our DFT code, r²SCAN single point with band energies, 3 runs (8 atoms): from 7 s (50 k-points, bands at 3 k-points) to 16 s (50 k-points, bands at 58 k-points) on 4 vCPUs (AMD EPYC), summing to 33 s.", "Our DFT code, HSE06 single point (8 atoms, 50 k-points): 25 s on 16 vCPUs (AMD EPYC).", "Our DFT code, r²SCAN DFPT Γ-point phonons, permittivity and Born charges with their ground state (8 atoms, 100 k-points, 324-point k-mesh for the density and further k-points of its own for the field's response): 54 s on 16 vCPUs (AMD EPYC).", "pydefect, finite-size charge corrections, 8 runs: 2 to 3 s each on 4 vCPUs, summing to 18 s.", "Its runs, timed or not, include those on the perfect crystal, and the semilocal search for the defect's structures."]}}